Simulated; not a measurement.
{"formula": "Pr3Sn5", "space_group": "Cmcm", "property": "Mössbauer parameters", "of": {"nucleus": "119Sn"}, "method": {"name": "r²SCAN", "program": "our DFT code", "known_error": "In our tests its isomer shifts missed 27 measured ones by 0.12 mm/s on average, and its splittings were typically a quarter off, and too large for tin(II)."}, "notes": ["The parameters are for atoms at rest. Velocities are for the γ ray of 23.87 keV. The splitting has the sign of eQVzz, for the excited level's tabulated quadrupole moment Q of −132 mb (Stone, IAEA, INDC(NDS)-0833, 2021). A site's number counts its element's sites in the structure's order.", "The isomer shift is against CaSnO₃ or SnO₂, from the density at the nucleus by a straight line that is fitted to the measured shifts of 27 sites. How well it ranks similar crystals hasn't been tested. Any hyperfine field from the 4f moments of Pr is left out.", "Spin–orbit coupling is left out, which can move the gradients at and beside Sn. In our tests it moved some heavy elements' by next to nothing, and Bi's in Bi₂Se₃ by over half.", "Where the asymmetry is near 1, the signs and Vzz's axis say little.", "The remaining notes are on the crystal's structure and ground state.", "A real form can lie above another if it is made at high pressure or temperature. DFT can also misrank two forms, as r²SCAN puts rutile above anatase, and hcp Co above bcc.", "Pr is calculated as trivalent, with its 4f electrons held in the core, so their moment and levels are left out. Its PAW file is pslibrary's, regenerated with an added f projector that was set by agreement with VASP.", "The ground state's values with spin–orbit coupling are our DFT code's without it, plus the changes that VASP finds in r²SCAN, since our DFT code can't add it with our PAW files that hold 4f electrons in the core."], "caution": "The crystal's structure or ground state is in some doubt; see the notes after the results.", "structure": {"cell": {"a": 10.327, "b": 8.25, "c": 10.68}, "sites": [["Pr", "4c", 0, 0.1384, 0.25], ["Pr", "8e", 0.3003, 0, 0], ["Sn", "4c", 0, 0.5277, 0.25], ["Sn", "8f", 0, 0.1765, 0.5486], ["Sn", "8g", 0.2101, 0.7849, 0.25]], "relaxed_in": "r²SCAN", "starting_structure": "a calculated one from the Materials Project"}, "values": {"sites": {"Sn1": {"isomer_shift_mm_per_s": 2.18, "quadrupole_splitting_mm_per_s": 1.14, "Vzz_1e21_V_per_m2": -13.6, "asymmetry": 0.26, "Vzz_axis": "along c"}, "Sn2": {"isomer_shift_mm_per_s": 2.14, "quadrupole_splitting_mm_per_s": 1.48, "Vzz_1e21_V_per_m2": 15.6, "asymmetry": 0.97}, "Sn3": {"isomer_shift_mm_per_s": 2.11, "quadrupole_splitting_mm_per_s": -0.65, "Vzz_1e21_V_per_m2": 7.37, "asymmetry": 0.59, "Vzz_axis": "at 21° to its shortest bond (to Sn)"}}, "mean_isomer_shift_mm_per_s": 2.14}, "ground_state": {"method": "r²SCAN", "program": "our DFT code", "energy_above_hull_meV_per_atom": 24, "magnetic_order_without_4f_moments": "none"}, "notes_on_the_results": {"notes": ["At Sn2 the asymmetry is so near 1 that the quadrupole splitting and Vzz have no sign.", "By Löwdin's projections, Sn1's valence shell holds 1.44 s and 2.72 p electrons, of which the p orbital along the axis of Vzz holds 1.03 electrons, and the two across it 0.84 each on average; Sn2's valence shell holds 1.42 s and 2.72 p electrons, of which the p orbital along the axis of Vzz holds 0.77 electrons, and the two across it 0.98 each on average; Sn3's valence shell holds 1.43 s and 2.77 p electrons, of which the p orbital along the axis of Vzz holds 0.84 electrons, and the two across it 0.96 each on average. These counts move charge from anions to cations, so they compare only between sites with like neighbours, and to about 0.03 electron. In our tests such counts followed large changes of a gradient, but not always those of about 10%. In a few test crystals an s electron was worth about +3.6 mm/s of shift, and a p electron −0.4.", "The remaining notes are on the crystal's structure and ground state.", "The crystal lies 24 meV per atom above another structure of this formula, one built by analogy with a form of Pr₃Ge₅, in space group Fdd2."]}, "run_times": {"this_property": ["Our DFT code, r²SCAN single point with electric field gradients, 2 runs (16 atoms): 13 s (192 k-points) and 30 s (500 k-points) on 16 vCPUs (AMD EPYC).", "Our DFT code, r²SCAN single point (16 atoms, 192 k-points): 23 s on 16 vCPUs (AMD EPYC).", "Together these used 18 vCPU-minutes."]}}